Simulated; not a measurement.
{"material": "amorphous SiO₂/largely crystalline HfO₂ with an oxide layer of 75% Al and 25% Y", "family": "dipole layers between amorphous silica and largely crystalline hafnia", "design": {"dopant": "Al", "codopant": "Y", "share": 25}, "added_cations_1e14_per_cm2": {"Al": 5.44, "Y": 1.81}, "method": "Learned potentials made this structure. NEP89 quenched the two films, and PET-MAD relaxed them, and then, with every mass set to 25 u, melted the middle of the stack at 5000 K, held it at 3200 K for 4.5 ps, cooled it to 1400 K in 9 ps and then to 100 K, and relaxed it. r²SCAN at 500 eV (PAW, Γ point, dipole correction) then relaxed it for up to 12 steps, towards 0.12 eV/Å. Atoms tagged 0 stayed where the potentials put them, and those tagged 2 moved as one body. The undoped stacks' and crystalline oxides' values were calculated beforehand in the DFT code, with the same PAW files. A threshold shift is the vacuum step of a blank, which is the same stack with a layer of HfO₂, less this stack's.", "check_against_measurements": "This method missed its check: for six elements, differences between mean shifts were 0.32 V off, where 0.25 was allowed and predicting no change gives 0.44. That supports a large change's direction, and not its size. The other quantities are unchecked. Measured with Al alone, in other stacks: +40 mV for each 10¹⁴/cm² (Suarez-Segovia et al., IEEE Electron Device Letters), and +0.12 V for 0.56 nm of its oxide (Zheng et al., IEEE Transactions on Electron Devices, 2022). Measured with Y alone, in other stacks: −0.14 V for 0.1 nm of its oxide, and −0.22 V for 0.7 nm (Zheng et al., IEEE Transactions on Electron Devices, 2022).", "limits": "There is no silicon channel, gate metal or fixed charge, and the layer was put at the interface by hand. The potentials have no explicit long-range electrostatics. PET-MAD's energies favour large dipoles more than r²SCAN's do, so it probably exaggerates differences between layers. The slab's free faces can set its gap. The melt's height is fixed by an assumed volume for each oxide, which the added thickness mostly repeats.", "note": "This is one small glass. Its step scatters from glass to glass by 0.6 to 1.2 V, depending on the layer, so only the mean of many is a prediction. A state's shares are as the DFT code divides it among the atoms, and another division would give other shares.", "zero_of_the_shifts": "The blank only adds HfO₂ to HfO₂, which should shift nothing, yet its vacuum step lies 0.26 ± 0.05 V from that of the stack with no layer, for an unknown cause. So the zero of these shifts is unsure by about that much, and those from the blank were mostly more negative than the measured ones. This layer's mean shift is negative from the blank and positive from the stack with no layer, so the calculation doesn't show which way it moves a threshold.", "threshold_shift_of_all_cells_V": {"mean": -0.074, "standard_error": 0.081, "cells": 128, "mean_from_the_stack_with_no_layer": 0.19}, "r2SCAN": {"vacuum_step_hafnia_less_silica_eV": -0.902, "slab_gap_eV": 4.309, "highest_filled_state_shares": {"O": 0.95, "Si": 0.0, "Hf": 0.03, "Y": 0.0, "Al": 0.01}, "lowest_empty_state_shares": {"O": 0.4, "Si": 0.0, "Hf": 0.59, "Y": 0.0, "Al": 0.0}, "threshold_shift_V": -0.374, "largest_force_left_eV_per_angstrom": 0.117, "dopants": {"Al": {"effective_coordination_number": 4.1, "oxygen_bond_angstrom": 1.781, "share_of_its_oxygens_on_Si": 0.38, "share_of_its_oxygens_on_Hf": 0.67}, "Y": {"effective_coordination_number": 5.37, "oxygen_bond_angstrom": 2.271, "share_of_its_oxygens_on_Si": 0.55, "share_of_its_oxygens_on_Hf": 0.45}}, "Si_O_Si_bridges": 42, "oxygens_on_one_Si": 12, "O_O_bonds": 0}, "structure_from_the_learned_potentials": {"cell_angstrom": [10.5, 10.5, 29.0], "elements": "O O O O O O Si O Si Si Si O O O O O Si Si Si O O O O O O Si Si Si O O O Si O O O O Si O O O O Si O O O O Si Si O O Si Si O O Si O O O O O Si Si Si Si O O O Si O O O Si O O Hf O O Hf Hf Hf O O O Hf O O O O Hf O O O Hf O O Hf O O O O Hf O Hf O O Hf O O O O O O Hf Hf Hf O Hf Hf O O O Hf Hf O Hf O O O Hf O Hf O O O O O O O O Hf Hf O O Hf Y Al Al O Al Y O Al O O O Al Al O O O O O O O", "tags": "01000110010010111010110110011101111010000110111101110000110000011010101022221112112112212212212122211122122221112211111112221112121121212122221111111111111111111111", "positions_angstrom": [[2.609, 7.785, 8.402], [9.679, 7.7, 10.611], [5.663, 5.964, 8.619], [4.306, 8.141, 6.454], [8.296, 1.01, 6.29], [7.761, 9.123, 11.689], [3.363, 1.38, 13.297], [8.242, 5.737, 7.614], [5.286, 4.387, 8.553], [0.253, 6.981, 9.677], [10.488, 8.053, 6.568], [6.395, 3.799, 7.543], [8.688, 3.963, 11.777], [2.153, 3.563, 5.834], [5.074, 3.729, 10.046], [1.523, 10.146, 9.568], [8.103, 5.072, 12.761], [8.825, 5.439, 6.127], [2.35, 8.701, 9.768], [3.838, 4.085, 7.891], [4.034, 1.446, 9.525], [8.982, 9.708, 17.804], [0.274, 1.742, 6.124], [10.265, 5.451, 16.239], [7.099, 0.888, 13.068], [6.728, 1.001, 6.621], [0.624, 3.317, 6.368], [4.141, 7.361, 14.903], [8.12, 6.645, 12.39], [9.853, 0.308, 11.038], [6.477, 1.127, 8.248], [5.357, 0.528, 9.259], [0.315, 5.326, 9.779], [6.143, 0.405, 10.666], [6.614, 4.778, 13.257], [6.797, 8.0, 7.638], [0.912, 3.8, 9.497], [1.538, 8.068, 6.05], [9.853, 0.628, 8.318], [2.889, 5.972, 6.378], [6.051, 10.086, 6.197], [3.847, 8.989, 12.446], [3.556, 2.311, 11.97], [4.785, 4.361, 5.474], [5.01, 5.989, 15.165], [0.309, 2.361, 10.082], [3.757, 2.8, 10.414], [0.186, 0.657, 9.733], [9.567, 6.902, 5.83], [2.437, 3.677, 10.048], [6.609, 10.181, 12.037], [8.21, 7.663, 11.18], [9.976, 4.324, 5.798], [4.895, 9.647, 8.518], [7.15, 6.618, 8.431], [6.222, 2.207, 5.637], [3.571, 8.904, 10.839], [1.531, 7.526, 10.499], [7.487, 4.775, 5.365], [0.604, 3.731, 7.922], [3.409, 4.463, 6.357], [5.507, 8.925, 7.2], [6.265, 3.812, 5.923], [9.099, 6.178, 15.37], [5.403, 9.352, 12.657], [0.049, 7.833, 8.219], [4.972, 8.682, 15.263], [2.859, 7.511, 6.818], [7.405, 7.033, 9.944], [9.984, 9.557, 6.219], [2.069, 1.72, 14.295], [9.77, 0.587, 6.711], [8.894, 3.542, 21.621], [1.901, 8.793, 21.628], [7.144, 10.207, 22.107], [3.644, 1.147, 23.635], [0.107, 4.706, 19.97], [2.885, 2.303, 16.259], [1.883, 3.645, 19.51], [5.396, 2.294, 23.209], [3.005, 7.066, 16.031], [5.659, 4.421, 17.834], [3.65, 8.838, 23.587], [0.07, 0.647, 18.085], [0.101, 7.374, 19.892], [1.898, 6.071, 21.819], [7.147, 6.398, 23.631], [10.473, 9.993, 19.908], [7.146, 4.957, 22.105], [1.897, 3.544, 21.624], [3.324, 7.423, 19.158], [5.399, 3.54, 21.622], [3.646, 10.206, 22.11], [7.038, 7.412, 19.747], [8.896, 8.791, 21.625], [7.125, 5.912, 18.27], [0.148, 6.398, 23.633], [5.395, 0.82, 21.821], [7.147, 1.148, 23.631], [7.614, 5.666, 15.998], [0.041, 6.041, 18.255], [8.777, 1.837, 17.719], [8.895, 2.295, 23.206], [3.648, 3.589, 23.581], [5.404, 6.903, 17.893], [1.898, 7.542, 23.211], [1.897, 0.821, 21.82], [0.146, 1.149, 23.633], [3.648, 6.396, 23.631], [7.268, 2.179, 19.712], [5.633, 9.566, 17.969], [3.739, 4.395, 19.971], [0.146, 10.208, 22.109], [3.647, 4.957, 22.105], [8.832, 8.507, 19.55], [0.744, 7.942, 17.578], [5.516, 3.355, 19.499], [3.773, 5.762, 17.298], [7.134, 4.707, 19.98], [3.551, 4.058, 16.205], [3.8, 0.539, 16.687], [5.397, 7.543, 23.207], [1.896, 2.294, 23.209], [0.146, 8.839, 23.584], [5.171, 8.302, 19.446], [1.909, 5.13, 18.123], [6.548, 0.557, 16.065], [8.896, 0.818, 21.818], [1.721, 8.621, 19.401], [5.395, 8.792, 21.622], [7.065, 0.659, 18.307], [7.334, 10.01, 19.939], [5.397, 6.069, 21.816], [0.272, 2.222, 19.395], [7.144, 8.84, 23.581], [1.906, 10.331, 18.275], [7.146, 3.591, 23.583], [3.723, 9.942, 19.941], [0.144, 3.59, 23.58], [0.146, 4.958, 22.106], [8.897, 7.543, 23.21], [8.897, 6.07, 21.819], [2.82, 2.284, 18.361], [8.972, 3.208, 19.542], [9.061, 1.924, 12.193], [3.584, 0.603, 18.53], [6.325, 4.849, 14.961], [5.196, 1.502, 18.711], [6.355, 1.598, 14.647], [9.074, 3.386, 16.031], [4.591, 1.681, 14.317], [9.985, 8.708, 16.547], [0.807, 2.177, 16.506], [9.128, 5.122, 14.092], [0.176, 10.236, 15.969], [5.168, 9.979, 16.315], [0.494, 1.158, 15.036], [6.934, 3.148, 15.262], [9.296, 7.75, 15.259], [9.686, 1.969, 14.263], [3.563, 7.682, 13.372], [8.874, 4.511, 18.066], [3.055, 10.334, 12.939], [8.783, 7.12, 17.966]]}, "structure_after_r2SCAN": {"cell_angstrom": [10.5, 10.5, 29.0], "elements": "O O O O O O Si O Si Si Si O O O O O Si Si Si O O O O O O Si Si Si O O O Si O O O O Si O O O O Si O O O O Si Si O O Si Si O O Si O O O O O Si Si Si Si O O O Si O O O Si O O Hf O O Hf Hf Hf O O O Hf O O O O Hf O O O Hf O O Hf O O O O Hf O Hf O O Hf O O O O O O Hf Hf Hf O Hf Hf O O O Hf Hf O Hf O O O Hf O Hf O O O O O O O O Hf Hf O O Hf Y Al Al O Al Y O Al O O O Al Al O O O O O O O", "tags": "01000110010010111010110110011101111010000110111101110000110000011010101022221112112112212212212122211122122221112211111112221112121121212122221111111111111111111111", "positions_angstrom": [[2.609, 7.785, 8.402], [9.675, 7.595, 10.678], [5.663, 5.964, 8.619], [4.306, 8.141, 6.454], [8.296, 1.01, 6.29], [7.774, 9.133, 11.604], [3.334, 1.281, 13.167], [8.242, 5.737, 7.614], [5.286, 4.387, 8.553], [0.255, 6.98, 9.685], [10.488, 8.053, 6.568], [6.395, 3.799, 7.543], [8.59, 3.976, 11.523], [2.153, 3.563, 5.834], [5.087, 3.706, 10.033], [1.542, 10.163, 9.545], [7.984, 5.004, 12.583], [8.825, 5.439, 6.127], [2.35, 8.712, 9.742], [3.838, 4.085, 7.891], [4.01, 1.463, 9.412], [8.935, 9.548, 17.569], [0.274, 1.742, 6.124], [10.205, 5.32, 16.002], [7.057, 0.841, 12.993], [6.728, 1.001, 6.621], [0.624, 3.317, 6.368], [4.091, 7.2, 14.738], [7.932, 6.618, 12.375], [9.842, 0.293, 10.997], [6.477, 1.127, 8.248], [5.334, 0.536, 9.231], [0.353, 5.333, 9.771], [6.076, 0.411, 10.654], [6.528, 4.595, 13.092], [6.797, 8.0, 7.638], [0.916, 3.803, 9.492], [1.538, 8.068, 6.05], [9.853, 0.628, 8.318], [2.889, 5.972, 6.378], [6.051, 10.086, 6.197], [3.862, 8.888, 12.352], [3.551, 2.227, 11.868], [4.785, 4.361, 5.474], [4.946, 5.825, 14.978], [0.323, 2.356, 10.071], [3.756, 2.786, 10.351], [0.2, 0.66, 9.718], [9.567, 6.902, 5.83], [2.444, 3.683, 10.025], [6.582, 10.132, 11.98], [8.185, 7.638, 11.185], [9.976, 4.324, 5.798], [4.895, 9.647, 8.518], [7.15, 6.618, 8.431], [6.222, 2.207, 5.637], [3.62, 8.866, 10.744], [1.516, 7.572, 10.499], [7.487, 4.775, 5.365], [0.604, 3.731, 7.922], [3.409, 4.463, 6.357], [5.507, 8.925, 7.2], [6.265, 3.812, 5.923], [9.03, 6.052, 15.148], [5.42, 9.235, 12.58], [0.049, 7.833, 8.219], [4.946, 8.502, 15.097], [2.859, 7.511, 6.818], [7.409, 7.039, 9.924], [9.984, 9.557, 6.219], [2.006, 1.608, 14.095], [9.77, 0.587, 6.711], [8.843, 3.343, 21.379], [1.85, 8.594, 21.386], [7.093, 10.008, 21.865], [3.593, 0.948, 23.393], [0.044, 4.534, 19.734], [2.847, 2.142, 16.052], [1.822, 3.483, 19.277], [5.345, 2.095, 22.967], [2.95, 6.909, 15.855], [5.599, 4.267, 17.595], [3.599, 8.639, 23.344], [0.022, 0.49, 17.86], [0.06, 7.2, 19.656], [1.846, 5.872, 21.577], [7.096, 6.199, 23.389], [10.423, 9.818, 19.672], [7.095, 4.758, 21.863], [1.846, 3.344, 21.382], [3.268, 7.243, 18.939], [5.348, 3.341, 21.38], [3.594, 10.007, 21.868], [6.988, 7.236, 19.528], [8.845, 8.592, 21.383], [7.066, 5.762, 18.044], [0.096, 6.199, 23.391], [5.344, 0.621, 21.579], [7.095, 0.949, 23.389], [7.552, 5.558, 15.79], [-0.018, 5.881, 18.026], [8.735, 1.684, 17.506], [8.844, 2.096, 22.964], [3.596, 3.39, 23.338], [5.35, 6.751, 17.674], [1.847, 7.343, 22.969], [1.846, 0.622, 21.578], [0.094, 0.95, 23.391], [3.597, 6.197, 23.389], [7.208, 2.017, 19.476], [5.608, 9.39, 17.762], [3.686, 4.23, 19.724], [0.095, 10.009, 21.867], [3.596, 4.758, 21.863], [8.784, 8.34, 19.314], [0.676, 7.8, 17.344], [5.461, 3.188, 19.26], [3.718, 5.593, 17.116], [7.08, 4.527, 19.736], [3.478, 3.898, 16.013], [3.753, 0.353, 16.478], [5.346, 7.344, 22.965], [1.845, 2.095, 22.967], [0.094, 8.64, 23.342], [5.125, 8.127, 19.224], [1.837, 4.975, 17.904], [6.496, 0.414, 15.897], [8.845, 0.619, 21.576], [1.67, 8.454, 19.156], [5.344, 8.593, 21.38], [7.016, 0.501, 18.096], [7.287, 9.833, 19.709], [5.346, 5.87, 21.574], [0.224, 2.063, 19.159], [7.093, 8.641, 23.339], [1.856, 10.168, 18.042], [7.095, 3.392, 23.341], [3.67, 9.762, 19.698], [0.092, 3.391, 23.338], [0.095, 4.759, 21.864], [8.846, 7.344, 22.968], [8.846, 5.871, 21.577], [2.763, 2.11, 18.148], [8.918, 3.042, 19.301], [8.965, 1.935, 12.026], [3.524, 0.433, 18.305], [6.263, 4.698, 14.804], [5.129, 1.329, 18.502], [6.301, 1.506, 14.536], [9.068, 3.26, 15.831], [4.537, 1.598, 14.213], [9.938, 8.579, 16.303], [0.756, 2.036, 16.301], [9.047, 4.985, 13.88], [0.116, 10.112, 15.73], [5.131, 9.812, 16.125], [0.441, 1.043, 14.82], [6.904, 3.03, 15.141], [9.239, 7.621, 15.028], [9.652, 1.896, 14.056], [3.526, 7.551, 13.207], [8.828, 4.364, 17.836], [3.069, 10.227, 12.838], [8.725, 6.962, 17.747]]}, "run_times": ["melt and quench of 2 cells with the learned potential PET-MAD, 64 runs (164 atoms): 2,008 to 5,995 s each on 4 vCPUs (AMD EPYC, Intel Xeon).", "r²SCAN relaxation, 128 runs (164 atoms): 88 to 833 s each on 16 vCPUs (AMD EPYC, Intel Xeon).", "HSE06 single point, 4 runs (164 atoms): 411 to 614 s each on 16 vCPUs (AMD EPYC)."]}